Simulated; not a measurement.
{"formula": "Ca6MoO8", "space_group": "I4/mmm", "property": "relaxed structure and formation energy", "method": {"name": "r²SCAN+U (U = 2.7 eV on Mo)", "program": "our DFT code", "known_error": "On oxides and halides with a U in our tests, it missed measured formation enthalpies by 0.03 eV per atom and volumes by 1% on average. Its competing phases and elements may have used any of our builds. Put on one zero, their energies agreed within 0.13 meV per atom in nine of ten, but about one magnetic run in fifty ended in another state."}, "notes": ["A learned potential took the relaxation's first steps, and DFT finished it. No distortion of lower symmetry was looked for, except any that an order of spins or orbitals brings, so the crystal may be unstable against one.", "The hull is built from a list of measured and predicted phases of these elements, in the same method. Most of those were relaxed by a learned potential and then loosely by DFT, which in a few left the potential's cell as it was.", "The energies of the metals with a U, and of O₂, F₂ and Cl₂, each have a shift that is fitted to measured formation enthalpies.", "A label such as Ca1 counts that element's sites, in the structure's order.", "The formation energy is relative to fcc Ca, Mo's fitted energy and O₂'s fitted energy.", "Our list of phases has no other structure of this formula, so none was compared.", "In r²SCAN+U, our DFT code puts Mo₂O₃, of which our lists have no measured sample, 0.2 eV per Mo below a mixture of Mo and MoO₂, with the metal at its fitted energy. VASP, whose U acts on other orbitals, puts it 0.1 eV above. So the energy of a reaction in which trivalent Mo changes its valence is unsure by a few tenths of an eV per Mo, which can bear on the energy above the hull. The U also works against Mo–Mo bonds, and removes the pairs of MoO₂'s measured structure.", "Its gap is called direct or indirect in the zone of the magnetic cell, which is twice as large as the crystal's primitive cell and folds its bands.", "The gap in r²SCAN+U may be too narrow, but a U on Mo or W can also open a gap in a crystal that is really a metal.", "r²SCAN+U can choose the wrong magnetic order, or give one to a crystal that really has none.", "With a U, an order of the d orbitals can distort a crystal far more than it really does."], "caution": "Some of these results are doubtful; see the notes after them.", "values": {"formation_energy_eV_per_atom": -3.065, "energy_above_hull_meV_per_atom": 9, "band_gap_eV": 1.6, "gap_is_direct": false, "least_direct_gap_eV": 1.64, "density_g_per_cm3": 3.63, "volume_Å3_per_atom": 14.17, "magnetic_order": "antiferromagnetic", "kind_of_order_is_decided_in_this_method": true, "net_moment_μB_per_formula_unit": 0.0, "dimensions_of_bonding": 3, "is_polar": false, "nearest_neighbours_Å": {"Mo–O": 2.05, "Ca–O": 2.36}, "neighbours": {"Ca1": "6 O at 2.38 Å [CaO₆ octahedron, angles 75 to 105°]", "Ca2": "6 O (2 at 2.36, 2 at 2.37 and 2 at 2.40 Å) [CaO₆ octahedron, angles 77 to 103°]", "Mo": "6 O (4 at 2.05 and 2 at 2.14 Å) [MoO₆ octahedron]", "O1": "6 Ca (4 at 2.36 and 2 at 2.38 Å)", "O2": "1 Mo at 2.14 Å and 4 Ca at 2.37 Å", "O3": "1 Mo at 2.05 Å and 4 Ca (2 at 2.38 and 2 at 2.40 Å)"}, "shortest_distances_of_other_pairs_Å": {"Ca–Ca": 3.34, "Ca–Mo": 3.34}, "lowest_mixture_of_other_formulas": [{"formula": "CaO", "space_group": "Fm-3m", "share_of_atoms": 0.667, "formation_energy_eV_per_atom": -3.293, "structure_is_from": "the Materials Project"}, {"formula": "CaMoO3", "space_group": "P2_1/c", "share_of_atoms": 0.333, "formation_energy_eV_per_atom": -2.637, "structure_is_from": "the Materials Project"}], "energy_above_that_mixture_meV_per_atom": 9}, "structure": {"cell": {"a": 6.682, "c": 9.524}, "sites": [["Ca", "4c", 0, 0.5, 0], ["Ca", "8f", 0.25, 0.25, 0.25], ["Mo", "2a", 0, 0, 0], ["O", "4d", 0, 0.5, 0.25], ["O", "4e", 0, 0, 0.225], ["O", "8h", 0.2166, 0.2166, 0]], "relaxed_in": "r²SCAN+U (U = 2.7 eV on Mo)", "before_relaxation": {"source": "a calculated one from the Alexandria database", "space_group": "Fm-3m", "cell": {"a": 9.564}, "sites": [["Ca", "24d", 0, 0.25, 0.25], ["Mo", "4a", 0, 0, 0], ["O", "8c", 0.25, 0.25, 0.25], ["O", "24e", 0.2209, 0, 0]]}}, "notes_on_the_results": {"notes": ["The crystal's structure is within 0.1 Å of space group Fm-3m.", "The crystal's relaxation began in space group Fm-3m with 15 atoms in the primitive cell, and didn't keep that symmetry.", "Through its 6 O, each Ca shares edges with 8 Ca and 2 Mo, and corners with 6 Ca (Ca–O–Ca 165 to 180°). Through its 6 O, Mo shares edges with 12 Ca.", "Occupations of the d shells' natural orbitals, out of 1 for each spin, with U = 2.7 eV on Mo: Mo, majority 0.99 × 2, 0.38, 0.34, 0.28 and minority 0.34, 0.32, 0.22, 0.18 × 2.", "The electrons with a U may settle in several states, and this is the lowest that a search found in this cell. The orbitals with a U have less symmetry than the starting structure, and the atoms were free to follow."]}, "run_times": {"relaxation_and_ground_state": ["The learned potential PET-MAD, first guess at the structure, which DFT may not use (15 atoms): 13 s on 4 vCPUs (AMD EPYC).", "Our DFT code, r²SCAN+U single point, 3 runs (15 atoms): from 6 s (75 k-points, light settings) to 16 s (50 k-points, spin-polarised) on 4 vCPUs (AMD EPYC), summing to 35 s.", "Our DFT code, r²SCAN+U search for the lowest filling of the orbitals, 3 runs (spin-polarised, light settings): from 16 s (30 atoms, 8 k-points) to 2.9 min (15 atoms, 16 k-points) on 4 vCPUs (AMD EPYC), summing to 4.5 min.", "Our DFT code, r²SCAN+U single point, 13 runs (spin-polarised): from 10 s (15 atoms, 4×4×4 k-mesh) to 28 s (30 atoms, 32 k-points, light settings) on 4 vCPUs (AMD EPYC), summing to 3.9 min.", "Our DFT code, r²SCAN+U single point, 3 runs (30 atoms, spin-polarised): from 9 s (32 k-points, light settings) to 17 s (100 k-points) on 16 vCPUs (AMD EPYC), summing to 36 s.", "Our DFT code, r²SCAN+U relaxation (15 atoms, 4×4×4 k-mesh, spin-polarised, 5 steps): 22 s on 4 vCPUs (AMD EPYC).", "Our DFT code, r²SCAN+U relaxation, 3 runs (15 atoms, spin-polarised): from 7 s (50 k-points, 5 steps) to 20 s (50 k-points, 10 steps) on 16 vCPUs, summing to 37 s.", "Our DFT code, r²SCAN+U single point with band energies, 2 runs (30 atoms, 100 k-points, spin-polarised): 26 s (bands at 24 k-points) and 33 s (bands at 34 k-points) on 16 vCPUs (AMD EPYC).", "Together these used 74 vCPU-minutes."]}}